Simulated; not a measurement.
{"formula": "CaCdAsH", "space_group": "R-3m", "property": "spin–orbit splittings at the band edges", "method": {"name": "r²SCAN with spin–orbit coupling", "program": "dft", "known_error": "In our tests on 11 semiconductors with no atom heavier than tellurium, r²SCAN's split-off energies were typically 5% under the measured ones (in Carrier and Wei, arXiv:cond-mat/0403409), while its gaps are usually too narrow, and its spin splittings have had only one test against measurement (Sakano et al., arXiv:1205.3005)."}, "notes": ["The bands, and so the gap, were made self-consistent with spin–orbit coupling, with no atom moved.", "The crystal has an inversion, which with time reversal keeps every level twofold, so no band's spins are split.", "Coordinates of k are in the reciprocal axes of the conventional cell.", "The remaining notes are on the crystal's structure and ground state.", "The gap in r²SCAN is typically 20 to 30% too narrow, by our tests."], "values": {"r²SCAN_gap_without_the_coupling_eV": 1.3, "r²SCAN_gap_with_the_coupling_eV": 1.21, "valence_top_at": "Γ", "conduction_bottom_at": "zone-boundary point k = (0, 0.5, 1)", "valence_spin_splitting_meV": 0, "valence_spin_splitting_coefficient_α_eV_Å": 0, "conduction_spin_splitting_meV": 0, "conduction_spin_splitting_coefficient_α_eV_Å": 0}, "structure": {"cell": {"a": 4.363, "c": 29.232}, "sites": [["Ca", "3a", 0, 0, 0], ["Ca", "3b", 0, 0, 0.5], ["Cd", "6c", 0, 0, 0.2446], ["As", "6c", 0, 0, 0.3938], ["H", "6c", 0, 0, 0.1797]], "relaxed_in": "r²SCAN", "starting_structure": "a calculated one from the Alexandria database"}, "ground_state": {"method": "r²SCAN", "program": "dft", "energy_above_hull_meV_per_atom": 8, "magnetic_order": "none"}, "notes_on_the_results": {"notes": ["Without the coupling, the valence edge at Γ has three levels within 133 meV. With it, the second pair of levels there lies 111 meV lower than the first, and the third 302 meV lower. The closest fit to one threefold level has a split-off energy of 220 meV. That doesn't count as a value, since the fit misses one of the levels by 23 meV.", "Without the coupling, the conduction edge isn't a threefold level that lies clear of the other bands, so it gets no split-off energy."]}, "run_times": {"this_property": ["r²SCAN+SOC single point with band energies (8 atoms, 64 k-points, with a search for the band edges over many further k-points): 12 s on 16 vCPUs (Intel Xeon)."]}}